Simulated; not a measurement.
{"formula": "YGa2Al", "space_group": "Cmcm", "property": "plasma frequency and Fermi velocity", "method": {"name": "r²SCAN", "program": "The DFT code and BoltzTraP2 26.3.1", "known_error": "In our tests on 28 metals, its plasma frequencies missed the measured ones by 13% in the median and were mostly too high, most of all in the magnets Fe and FeSn, at 1.7 and 2.6 times the measured."}, "notes": ["BoltzTraP2 interpolated the bands from 1567 irreducible k-points. The sums over the Fermi surface are at 300 K, without spin–orbit coupling. The plasma frequency is Drude's, unscreened. All electrons are taken to have one mean free path λ, which isn't calculated. Correlations that make electrons heavier are left out."], "structure": {"cell": {"a": 4.215, "b": 10.968, "c": 6.675}, "sites": [["Y", "4c", 0, 0.0742, 0.25], ["Ga", "8f", 0, 0.3837, 0.0597], ["Al", "4c", 0, 0.7898, 0.25]], "relaxed_in": "r²SCAN", "starting_structure": "a calculated one from the Alexandria database"}, "values": {"plasma_frequency_eV": 3.51, "rms_fermi_velocity_1e5_m_per_s": 6.46, "resistivity_times_mean_free_path_1e-16_ohm_m2": 27.1, "lowest_plasma_frequency_eV": 3.1, "highest_plasma_frequency_eV": 3.91, "resistivity_times_mean_free_path_along_best_axis_1e-16_ohm_m2": 20.9, "resistivity_times_mean_free_path_along_worst_axis_1e-16_ohm_m2": 33.3}, "ground_state": {"method": "r²SCAN", "program": "dft", "energy_above_hull_meV_per_atom": 77, "magnetic_order": "none"}, "notes_on_the_results": {"notes": ["The plasma frequency is 3.91 eV along c, 3.47 along b and 3.10 along a, with a root mean square of 3.51. On their own k-mesh, these sums have 0.22 states per eV and atom at the Fermi level.", "The resistivity times λ is 20.9 × 10⁻¹⁶ Ω m² along c, 30.3 along b and 33.3 along a, with a harmonic mean of 27.1."]}, "run_times": {"this_property": ["r²SCAN single point with band energies (8 atoms, 300 k-points, bands at 102 k-points): 15 s on 4 vCPUs (Intel Xeon).", "r²SCAN single point with band energies, 6 runs (8 atoms, 300 k-points): from 5 s (bands at 228 k-points) to 17 s (bands at 1,567 k-points) on 16 vCPUs, summing to 54 s.", "BoltzTraP2, band interpolation and Boltzmann transport, 4 runs (8 atoms, 4 bands): from 5 s (102 irreducible k-points) to 13 s (1,567 irreducible k-points) on 4 vCPUs (Intel Xeon), summing to 29 s.", "Together these used 17 vCPU-minutes."]}}